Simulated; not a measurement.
{"formula": "MgO", "space_group": "Fm-3m", "property": "the elastic constants, and the bulk, shear and Young's moduli", "method": {"name": "small strains, starting from the crystal as relaxed in LAK", "program": "VASP 6.6.1", "run_in": "LAK", "as_run": ["VASP strained the relaxed crystal, in LAK."], "in_general": "The cell is strained slightly along each independent direction, its atoms are relaxed, and the elastic constants are read from the stresses, in the ground state's own method and magnetic order. The moduli are Hill's means for a dense polycrystal at 0 K. They say how a perfect crystal gives at first, and nothing of when it yields or breaks. Our DFT code, VASP or ABINIT gives the forces and stresses, and our own scripts fit the constants to them. Outside our DFT code they also relax the atoms, and they correct VASP's stress for its cutoff."}, "notes": ["VASP strained the relaxed crystal, in LAK."], "values": {"bulk_modulus_in_GPa": 172, "shear_modulus_in_GPa": 137, "Young's_modulus_in_GPa": 326}, "structure": {"cell": {"a": 4.202}, "sites": [["Mg", "4a", 0, 0, 0], ["O", "4b", 0.5, 0.5, 0.5]], "relaxed_in": "LAK", "starting_structure": "a measured one from the Crystallography Open Database"}, "notes_on_the_results": {"notes": ["Elastic constants in GPa (atoms relaxed under strains of about 1%): C₁₁ = 317, C₁₂ = 99.2, C₄₄ = 161.", "A polycrystal, by Hill's mean: bulk modulus 172 GPa, shear modulus 137 GPa, Young's modulus 326 GPa, Poisson's ratio 0.18."]}, "run_times": {"this_calculation": ["The learned potential PET-OMat, finite-difference Hessian to precondition DFT's relaxation, 2 runs (2 atoms): 1 s each on 4 vCPUs (AMD EPYC).", "VASP, LAK relaxation in a fixed cell for the elastic constants, 2 runs (2 atoms, 10×10×10 k-mesh, 1 step): 21 to 23 s each on 4 vCPUs (AMD EPYC).", "Together these used 3.1 vCPU-minutes."]}}